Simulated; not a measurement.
{"formula": "AcPa2O6", "space_group": "P-3m1", "property": "band gap", "method": {"name": "HSE06, without phonons or spin–orbit coupling", "program": "dft"}, "notes": ["HSE06 exaggerates a metal's splitting of the spins, and can make a half-metal of one that really has no such gap, or no moments.", "The calculation keeps the crystal's symmetry, so it could miss a gap that needs orbitals or charges to order, or atoms to pair.", "The remaining notes are on the crystal's structure and ground state.", "Few compounds of Pa have been made, so a missing competing phase is likelier than usual.", "A partly filled 5f shell has several states in r²SCAN, and a calculation can end in one that is up to 0.1 eV per atom above the lowest, with another gap and another ranking of the magnetic orders.", "r²SCAN can give a metal moments that are too large, or that the real one lacks, and can choose the wrong order."], "caution": "Some of these results are doubtful; see the notes after them.", "structure": {"cell": {"a": 3.962, "c": 9.634}, "sites": [["Ac", "1a", 0, 0, 0], ["Pa", "2d", "1/3", "2/3", 0.3393], ["O", "2c", 0, 0, 0.2792], ["O", "2d", "1/3", "2/3", 0.1122], ["O", "2d", "1/3", "2/3", 0.5777]], "relaxed_in": "r²SCAN", "starting_structure": "a calculated one from the Alexandria database"}, "values": {"band_gap_eV": 0.0, "gap_of_one_spin_eV": 5.45, "sizes_of_the_largest_moments_within_atomic_spheres_μB": {"Pa": 0.39}}, "ground_state": {"method": "r²SCAN", "program": "dft", "energy_above_hull_meV_per_atom": 0, "band_gap_eV": 0.0, "band_gap_with_spin_orbit_eV": 0.0, "magnetic_order": "ferromagnetic", "kind_of_order_is_decided_in_this_method": false}, "notes_on_the_results": {"notes": ["It is a half-metal in HSE06: the minority spin has a gap of 5.45 eV, with the Fermi level about 4.4 eV above the gap's lower edge.", "In r²SCAN it is a half-metal too.", "The remaining notes are on the crystal's structure and ground state.", "The ground state's moments on protactinium are the spins alone, without the orbital moments that spin–orbit coupling brings. The real moments on protactinium, and their order, may be quite different, or they may vanish.", "The magnetic order is undecided, since the lowest states are too close to rank with confidence.", "A distortion to a lower symmetry strains the crystal by up to 0.6% and shifts atoms by up to 0.02 Å, which is averaged out in the structure that is given.", "r²SCAN puts the filled 5f levels of protactinium too high and the empty ones too low, which can close a gap, and then makes its magnetic order unreliable. Such salts are usually insulators, so the real crystal may well have a gap.", "Spin–orbit coupling takes the ground state's density of states at the Fermi level from 0.32 to 0.49 per eV per atom."], "on_the_method": {"known_error": "In our tests HSE06 and r²SCAN disagreed on which magnets are half-metals, as on Co₂MnSi and Co₂FeSi, and we have no test of one spin's gap against measurement."}}, "run_times": {"this_property": ["HSE06 single point with band energies, 2 runs (9 atoms, 144 k-points, bands at 7 k-points, spin-polarised): 12 to 17 min each on 16 vCPUs (Intel Xeon).", "PBEsol+U single point, 3 runs (9 atoms, 30 k-points, spin-polarised): 16 s to 1.7 min each on 4 vCPUs (Intel Xeon), summing to 2.4 min.", "PBEsol+U search for the lowest filling of the orbitals (9 atoms, 30 k-points, spin-polarised, light settings): 65 s on 4 vCPUs (Intel Xeon).", "Together these used 8.0 vCPU-hours."]}}